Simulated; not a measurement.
{"formula": "CoAsP", "space_group": "P2_1", "property": "electric field gradients and quadrupole couplings", "method": {"name": "r²SCAN", "program": "dft", "known_error": "In our tests on 74 crystals, 83 quadrupole couplings of various elements lay typically 10% from the measured ones, and within 25% four times in five, though small ones can be far off."}, "notes": ["The gradients are for atoms at rest. Vzz is the tensor's principal value of largest size. A coupling is the size of eQVzz/h, for the isotope's tabulated quadrupole moment Q (Stone, IAEA, INDC(NDS)-0833, 2021). A site's number counts its element's sites in the structure's order.", "The remaining notes are on the crystal's structure and ground state.", "r²SCAN puts the magnetic metals Cr, Fe and Co too low in energy beside many of their compounds, so one that has been made can seem unstable, most of all where that element is among its competing phases."], "caution": "Some of these results are doubtful; see the notes after them.", "structure": {"cell": {"a": 5.711, "b": 5.685, "c": 5.768, "beta": 115.26}, "sites": [["Co", "2a", 0.2199, 0, 0.4739], ["Co", "2a", 0.2375, 0.5028, 0.9556], ["As", "2a", 0.1601, 0.8756, 0.0712], ["As", "2a", 0.342, 0.3761, 0.3869], ["P", "2a", 0.1568, 0.6385, 0.5752], ["P", "2a", 0.3467, 0.1347, 0.8811]], "relaxed_in": "r²SCAN", "starting_structure": "a calculated one from the Alexandria database"}, "values": {"sites": {"Co1": {"Vzz_1e21_V_per_m2": -4.12, "asymmetry": 0.86, "isotope": "59Co", "quadrupole_coupling_size_MHz": 41.8, "highest_NQR_line_MHz": 8.25}, "Co2": {"Vzz_1e21_V_per_m2": -3.72, "asymmetry": 0.89, "isotope": "59Co", "quadrupole_coupling_size_MHz": 37.8, "highest_NQR_line_MHz": 7.41}, "As1": {"Vzz_1e21_V_per_m2": -16.1, "asymmetry": 0.82, "Vzz_axis": "at 36° to its shortest bond (to Co)", "isotope": "75As", "quadrupole_coupling_size_MHz": 121, "highest_NQR_line_MHz": 67.0}, "As2": {"Vzz_1e21_V_per_m2": -9.06, "asymmetry": 0.26, "Vzz_axis": "towards a neighbouring Co", "isotope": "75As", "quadrupole_coupling_size_MHz": 68.2, "highest_NQR_line_MHz": 34.5}, "P1": {"Vzz_1e21_V_per_m2": -6.88, "asymmetry": 0.25}, "P2": {"Vzz_1e21_V_per_m2": -4.66, "asymmetry": 0.76}}}, "ground_state": {"method": "r²SCAN", "program": "dft", "energy_above_hull_meV_per_atom": 30, "magnetic_order": "none"}, "notes_on_the_results": {"notes": ["By Löwdin's projections, As1's p orbital along the axis of Vzz holds 1.28 electrons, and the two across it 1.05 each on average; As2's p orbital along the axis of Vzz holds 1.25 electrons, and the two across it 1.09 each on average. These counts move charge from anions to cations, so they compare only between sites with like neighbours, and to about 0.03 electron. In our tests such counts followed large changes of a gradient, but not always those of about 10%.", "Where the asymmetry is near 1, Vzz's sign and axis say little.", "The remaining notes are on the crystal's structure and ground state.", "The crystal lies 30 meV per atom above another structure of this formula, one from Alexandria in space group P2_1/c.", "In r²SCAN, a gap as narrow as this crystal's is often half the real one, or less."]}, "run_times": {"this_property": ["r²SCAN single point with electric field gradients (12 atoms, 252 k-points): 45 s on 4 vCPUs (AMD EPYC).", "r²SCAN single point (12 atoms, 252 k-points): 70 s on 4 vCPUs (AMD EPYC).", "Together these used 7.7 vCPU-minutes."]}}